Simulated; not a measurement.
{"formula": "Sr3CaSb2", "space_group": "Immm", "property": "Mössbauer parameters", "of": {"nucleus": "121Sb"}, "method": {"name": "r²SCAN+rVV10", "program": "dft", "known_error": "In our tests its isomer shifts missed 16 measured ones by 0.5 mm/s on average, and its quadrupole couplings missed 83 measured ones of various elements, three of them Sb's, by 10% in the median."}, "notes": ["The parameters are for atoms at rest. Velocities are for the γ ray of 37.13 keV. The coupling is eQVzz, for the ground level's tabulated quadrupole moment Q of −543 mb (Stone, IAEA, INDC(NDS)-0833, 2021).", "The isomer shift is against InSb, from the density at the nucleus by a straight line that is fitted to the measured shifts of 16 sites. In our tests that line put InSb itself at +0.47 mm/s, and not at zero. How well it ranks similar crystals hasn't been tested.", "Spin–orbit coupling is left out, which can move the gradients at and beside Sb. In our tests it moved some heavy elements' by next to nothing, and Bi's in Bi₂Se₃ by over half."], "values": {"sites": {"Sb": {"isomer_shift_mm_per_s": 1.5, "quadrupole_coupling_mm_per_s": -1.55, "Vzz_1e21_V_per_m2": 3.53, "asymmetry": 0.53, "Vzz_axis": "along a"}}}, "structure": {"cell": {"a": 4.932, "b": 4.966, "c": 17.505}, "sites": [["Sr", "2a", 0, 0, 0], ["Sr", "4j", 0.5, 0, 0.1761], ["Ca", "2c", 0.5, 0.5, 0], ["Sb", "4j", 0.5, 0, 0.3668]], "relaxed_in": "r²SCAN+rVV10", "starting_structure": "a calculated one from the Alexandria database"}, "ground_state": {"method": "r²SCAN+rVV10", "program": "dft", "energy_above_hull_meV_per_atom": 26, "magnetic_order": "none"}, "notes_on_the_results": {"notes": ["By Löwdin's projections, Sb's valence shell holds 1.49 s and 4.08 p electrons, of which the p orbital along the axis of Vzz holds 1.35 electrons, and the two across it 1.37 each on average. These counts move charge from anions to cations, so they compare only between sites with like neighbours, and to about 0.03 electron. In our tests an imbalance of under 0.2 electron followed the gradient poorly. In a few test crystals an s electron was worth about −19 mm/s of shift, and a p electron +1."]}, "run_times": {"this_property": ["r²SCAN+rVV10 single point with electric field gradients, 2 runs (6 atoms): 11 s (972 k-points) and 15 s (1,944 k-points) on 16 vCPUs (AMD EPYC).", "r²SCAN+rVV10 single point (6 atoms, 392 k-points): 26 s on 4 vCPUs (AMD EPYC).", "Together these used 8.7 vCPU-minutes."]}}